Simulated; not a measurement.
{"material": "amorphous Ge₂₆Si₇Te₆₇", "family": "selector and phase-change alloys", "design": {"base": "Te", "second": "Ge", "second_percent": 26, "third": "Si", "third_percent": 7, "fourth": null, "fourth_percent": 0}, "nominal_atomic_percent": {"Ge": 26.0, "Si": 7.0, "Te": 67.0}, "method": "A learned potential (a NEP) cooled 6 melts of about 100 atoms (starting temperature 1200 K) at 0.7 K/ps, under 0.3 GPa, and another, PET-MAD, annealed them. r²SCAN+rVV10 then relaxed each glass's atoms and volume at 0 K. The melts were cooled under a load, which was chosen to bring six trial glasses near their measured densities. So fast a quench leaves more disorder than a real glass has, and the composition may really crystallise or unmix. The cells were relaxed in r²SCAN+rVV10 at one k-point, without spin, first by VASP and then more tightly by our DFT code, which moved a cell's atoms by up to 0.54 Å. The density, the neighbours, the spectrum and HSE06's levels are our DFT code's, of the cells as it left them. The moduli, the formation energy and any dielectric constant are VASP's, of the cells as VASP had left them. A cell counts as relaxed if no force is over 0.15 eV/Å. A learned potential proposes how the ions follow a strain or a field, and directions in which it slides are pinned. That can leave one cell's modulus a fifth too high. The moduli are Voigt's averages, an upper bound. Neighbours are counted within 0.4 Å of the sum of their covalent radii but not across four-membered rings, and their means are over the atoms. The mean bond length averages each kind of bond's median. The formation energy is from the elements' crystals and molecules, whose runs had their own cutoff and k-meshes, with no correction. The electrons' responses are plain r²SCAN's. The spectrum is our DFT code's, of independent electrons on a 2×2×2 mesh, with the empty bands raised by HSE06's shift. Tauc's line is fitted where α is 100,000 to 400,000 per cm. The index is at 1550 nm, from that spectrum alone. The index leaves out the defects' absorption, below the Tauc gap or under 0.25 eV in r²SCAN. A nearly gapless cell's index can be a fifth from the others'. The gap between a cell's HSE06 levels is left out where its gap at Γ in r²SCAN+rVV10 is under 0.25 eV, as such a cell may have a lower state with spin. In plain r²SCAN the mean gap of the cells whose HSE06 gaps are given is 0.52 eV at Γ, but 0.40 eV on the spectrum's mesh, so a gap at Γ can overstate a cell's band gap.", "check_against_measurements": {"summary": "Against measurements on chalcogenide films and glasses, this method's mean error, and its root-mean-square error in a change, were: density 3% low and 4% (32 cases, and 1 with no value); Young's modulus 14% low and 20% (32 cases); index 7% high and 11% (18 cases); dielectric constant κ 4% high and 24% (8 cases, and 2 with no value); Tauc gap 22% low and 29% (27 cases). Over amorphous materials of all sorts, they were 1% high and 2% for 50 bond lengths, and 1% high and 13% for 53 coordination numbers. Between like materials the Tauc gap did no better than predicting no change. There were too few cases to judge dielectric constant κ. No formation energy or thermal conductivity was compared. The check didn't have our DFT code's relaxation, spectra and levels, so the errors with those are untested.", "properties": {"density": {"bar": "met", "least_change_taken_as_resolved": "10%"}, "Young's modulus": {"bar": "missed, with an error in a change of 20%, against a bar of 13% and 44% for predicting no change", "least_change_taken_as_resolved": "22%"}, "refractive index": {"bar": "missed, with an error in a change of 11%, against a bar of 3.5% and 22% for predicting no change", "least_change_taken_as_resolved": "13%"}, "mean bond length": {"bar": "missed, with an error in a change of 2.7% among films, against a bar of 2% and 22% for predicting no change", "least_change_taken_as_resolved": "4%"}, "mean coordination number": {"bar": "missed, with an error in a change of 13% (15% among films), against a bar of 10% and 69% for predicting no change", "least_change_taken_as_resolved": "17%"}}, "failed": {"Tauc gap, between like materials": "an error in a change of 29%, against a bar of 9% and 24% for predicting no change"}}, "density_g_per_cm3": {"mean": 5.147, "standard_error": 0.043, "cells": 6}, "youngs_modulus_gpa": null, "refractive_index": null, "tauc_gap_ev": {"mean": 0.642, "standard_error": 0.054, "cells": 6}, "mean_coordination": {"mean": 2.71, "standard_error": 0.017, "cells": 6}, "mean_bond_length_angstrom": {"mean": 2.64, "standard_error": 0.006, "cells": 6}, "formation_energy_ev_per_atom": {"mean": 0.048, "standard_error": 0.002, "cells": 6}, "reuss_lower_bound_on_youngs_modulus_gpa": null, "neighbours": {"Ge": {"Ge": {"number": 0.346, "median_distance_angstrom": 2.509}, "Si": {"number": 0.038, "median_distance_angstrom": 2.403}, "Te": {"number": 3.314, "median_distance_angstrom": 2.643}}, "Si": {"Ge": {"number": 0.143, "median_distance_angstrom": 2.403}, "Si": {"number": 0.095, "median_distance_angstrom": 2.361}, "Te": {"number": 3.762, "median_distance_angstrom": 2.532}}, "Te": {"Ge": {"number": 1.286, "median_distance_angstrom": 2.643}, "Si": {"number": 0.393, "median_distance_angstrom": 2.532}, "Te": {"number": 0.512, "median_distance_angstrom": 2.839}}}, "spectrum": {"note": "Near and below the gap it includes the defect states that so fast a quench leaves. There one cell's transition can dominate, and so coarse a mesh can exaggerate it. Points that those lowest transitions dominate are left out.", "photon_energy_ev": [0.1, 1.1, 1.6, 2.1, 2.6, 3.1, 3.6], "epsilon_2": [0.0, 4.461, 9.239, 11.492, 12.059, 11.828, 11.655]}, "each_cells_hse06_gap_between_levels_at_gamma_ev": [0.891, 0.917, null, 0.833, 0.934, 0.553], "hse06_shift_of_the_spectrum_ev": 0.325, "each_cells_refractive_index": null, "notes_on_the_results": {"why_null": "Values of youngs_modulus_gpa, reuss_lower_bound_on_youngs_modulus_gpa, refractive_index and each_cells_refractive_index that aren't known to be sound are left out.", "remarks": ["Cell 2 gave no response to a field. As VASP had left it, its gap in r²SCAN is under 0.25 eV, which is too narrow for a finite field.", "Cell 3 gave no response to a field. As VASP had left it, its gap in r²SCAN is under 0.25 eV, which is too narrow for a finite field.", "Cell 4 gave no response to a field. As VASP had left it, its ε∞ was very uneven or far too large, as a level in the gap can make it, and is left out.", "HSE06's highest filled and lowest empty levels at Γ may be a defect's.", "HSE06's shift is how much further apart it puts the six levels on each side of the gap, on average, than r²SCAN does.", "Tauc's line is fitted to the cells' mean r²SCAN spectrum of independent electrons, raised by HSE06's shift, where α is 100,000 to 400,000 cm⁻¹.", "The cells that have a spectrum have a mean density of 5.147 g/cm³."]}, "run_times": ["melt and quench on a learned NEP in LAMMPS, and an anneal on PET-MAD-S 1.6, 6 runs (100 atoms): 783 to 1,145 s each on 4 vCPUs (AMD EPYC, Intel Xeon).", "r²SCAN+rVV10 relaxation in our DFT code, 6 runs (100 atoms): 76 to 246 s each on 8 vCPUs (AMD EPYC).", "r²SCAN optical spectrum and HSE06 levels in our DFT code, 6 runs (100 atoms): 137 to 225 s each on 16 vCPUs (AMD EPYC)."]}